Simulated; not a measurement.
{"material": "monolayer GeSe on Cu₃Au(111)", "family": "contacts to monolayer semiconductors", "design": {"channel": "GeSe", "contact": "Cu3Au", "face": null}, "system": "monolayer GeSe on Cu₃Au(111)", "channel": "GeSe", "contact": "Cu₃Au", "contact_structure": "L1₂", "contact_face": "(111)", "method": "One unstrained sheet on a slab of the contact, relaxed in r²SCAN+rVV10 by our DFT code, with 0.1 eV of Gaussian smearing, from a structure that the learned potential PET-MAD had chosen and relaxed. The free sheet's HSE06 band edges, with spin–orbit shifts from r²SCAN in VASP, are placed by the electrostatic potential at the sheet's innermost atoms. The values are the cells' weighted mean.", "check_against_measurements": {"summary": "Against published spectra of 18 monolayers on clean conductors (such as those of Bruix et al.), hole barriers were 0.20 eV off (root mean square, and 0.64 at worst), and the change from one channel to another 0.13 eV off, while three monolayer transistors' electron barriers (Xing et al. and Liu et al.) were 0.16 to 0.63 eV under the calculated ones. The change from one contact to another is much less sure: in those spectra it was 0.23 eV off, no better than predicting no change (0.20), and in devices, mostly of thicker flakes that were calculated as one sheet, it was 0.34 eV off against 0.42, a gain that rests on one laboratory's series, with only 5 of 14 large calculated changes measured at half their size or more. One more measured contact gave no result, as its relaxation didn't settle. A later comparison, with one spectrum each of MoSSe, WSSe, PtTe₂, phosphorene, arsenene and PbI₂ (such as that of Sakano et al.), was worse: their hole barriers were 0.38 eV off (0.73 for phosphorene), and a change of channel 0.41 eV, against 0.73 for predicting none. Beyond those, only the dichalcogenides of Mo and W, PtSe₂, InSe and GaSe were compared. The other properties, the metallic compounds and most of the other contacts weren't.", "properties": {"electron barrier": {"bar": "missed, with an error of 0.23 eV in a change of contact in spectra, against 0.20 for predicting no change, though it met the bar in devices and, over all the spectra, for a change of channel", "least_change_taken_as_resolved": "0.45 eV"}, "hole barrier": {"bar": "missed, with an error of 0.23 eV in a change of contact in spectra, against 0.20 for predicting no change, though it met the bar in devices and, over all the spectra, for a change of channel", "least_change_taken_as_resolved": "0.45 eV"}}, "failed": {"a barrier's change between two contacts, against spectra": "an error in a change of 0.23 eV, against a bar of 0.40 and 0.20 for predicting no change, though it beat that against devices"}}, "limits": "This is an ideal, clean and static contact to an undoped sheet, unlike a metal that is evaporated straight onto one. The free sheet's edges are moved rigidly, which leaves out the contact's screening of the gap and the mixing of their states. Barriers read from transistors can be far lower. Only pure Fe, Co and Ni have spin, and no charge density wave is looked for, though a contact's free top layer can relax into one. The sheet can shift one thin slab's work function by up to about 0.3 eV.", "caution": "Some of these results are doubtful; see the notes after them.", "definitions": "The electron barrier is the sheet's conduction edge less the Fermi level, and the hole barrier the Fermi level less its valence edge. The spacing is between the two facing planes of atoms. The work of separation parts the two without letting either relax.", "free_sheet": {"structure": "puckered", "lattice_A": [3.768, 4.628], "ionisation_energy_eV": 5.114, "electron_affinity_eV": 3.244}, "values": {"electron_barrier_eV": 0.988, "hole_barrier_eV": 0.882, "work_function_of_slab_underside_eV": 5.066, "vacuum_level_change_on_adding_sheet_eV": -0.539, "rigid_work_of_separation_J_per_m2": 1.073, "spacing_between_outer_planes_A": 2.558}, "cells": [{"contact_thickness": "5 planes", "contact_strains": [0.0166, -0.0441], "area_A2": 69.76, "weight": 0.5, "values": {"electron_barrier_eV": 0.984, "hole_barrier_eV": 0.886, "work_function_of_slab_underside_eV": 5.063, "vacuum_level_change_on_adding_sheet_eV": -0.538, "rigid_work_of_separation_J_per_m2": 1.08, "spacing_between_outer_planes_A": 2.55}, "largest_force_eV_per_A": 0.012, "structure_from_learned_potential": {"cell_A": [[7.537, 4.628, 0.0], [-7.537, 4.628, 0.0], [0.0, 0.0, 28.036]], "symbols": ["Ge", "Ge", "Se", "Se", "Ge", "Ge", "Se", "Se", "Ge", "Ge", "Se", "Se", "Ge", "Ge", "Se", "Se", "Au", "Au", "Au", "Cu", "Cu", "Cu", "Cu", "Cu", "Cu", "Cu", "Cu", "Cu", "Au", "Au", "Au", "Cu", "Cu", "Cu", "Cu", "Cu", "Cu", "Cu", "Cu", "Cu", "Au", "Au", "Au", "Cu", "Cu", "Cu", "Cu", "Cu", "Cu", "Cu", "Cu", "Cu", "Au", "Au", "Au", "Cu", "Cu", "Cu", "Cu", "Cu", "Cu", "Cu", "Cu", "Cu", "Au", "Au", "Au", "Cu", "Cu", "Cu", "Cu", "Cu", "Cu", "Cu", "Cu", "Cu"], "positions_A": [[-3.125, 13.348, 18.314], [-1.233, 15.628, 21.036], [-3.156, 13.993, 20.87], [-1.23, 16.221, 18.516], [0.6, 8.723, 18.319], [2.51, 11.077, 20.967], [0.639, 9.372, 20.874], [2.51, 11.576, 18.356], [0.578, 13.271, 18.156], [2.506, 15.618, 20.944], [0.637, 13.938, 20.721], [2.504, 16.259, 18.401], [4.438, 13.276, 18.156], [6.248, 15.636, 21.036], [4.383, 13.944, 20.722], [6.243, 16.219, 18.513], [0.009, 0.064, 15.859], [2.513, 4.716, 15.811], [-2.52, 4.692, 15.858], [1.286, 7.029, 15.795], [-3.764, 7.016, 15.801], [-1.245, 2.367, 15.846], [-1.272, 6.997, 15.847], [1.246, 2.391, 15.801], [-3.8, 2.401, 15.793], [0.004, 4.631, 15.821], [-5.024, 4.642, 15.758], [5.02, 4.631, 15.822], [0.0, 6.17, 13.647], [2.512, 1.543, 13.647], [-2.512, 1.543, 13.647], [1.256, 3.857, 13.652], [-3.768, 3.857, 13.652], [-1.256, 8.484, 13.652], [-1.256, 3.857, 13.652], [1.256, 8.484, 13.652], [3.768, 3.857, 13.652], [0.0, 1.543, 13.652], [2.512, 6.17, 13.652], [-2.512, 6.17, 13.652], [0.0, 3.085, 11.459], [-5.024, 3.085, 11.459], [5.024, 3.085, 11.459], [1.256, 0.771, 11.472], [3.768, 5.399, 11.472], [-1.256, 5.399, 11.472], [6.28, 5.399, 11.472], [1.256, 5.399, 11.472], [-3.768, 5.399, 11.472], [0.0, 7.713, 11.472], [2.512, 3.085, 11.472], [-2.512, 3.085, 11.472], [7.537, 4.628, 9.313], [2.512, 4.628, 9.313], [-2.512, 4.628, 9.313], [1.256, 6.942, 9.26], [3.768, 2.314, 9.26], [-1.256, 2.314, 9.26], [-1.256, 6.942, 9.26], [1.256, 2.314, 9.26], [-3.768, 2.314, 9.26], [0.0, 4.628, 9.26], [-5.024, 4.628, 9.26], [5.024, 4.628, 9.26], [0.0, 6.17, 7.0], [2.512, 1.543, 7.0], [-2.512, 1.543, 7.0], [1.256, 3.857, 7.134], [-3.768, 3.857, 7.134], [6.28, 3.857, 7.134], [-1.256, 3.857, 7.134], [-6.28, 3.857, 7.134], [3.768, 3.857, 7.134], [0.0, 1.543, 7.134], [2.512, 6.17, 7.134], [-2.512, 6.17, 7.134]]}, "structure_after_dft": {"cell_A": [[7.537, 4.628, 0.0], [-7.537, 4.628, 0.0], [0.0, 0.0, 28.036]], "symbols": ["Ge", "Ge", "Se", "Se", "Ge", "Ge", "Se", "Se", "Ge", "Ge", "Se", "Se", "Ge", "Ge", "Se", "Se", "Au", "Au", "Au", "Cu", "Cu", "Cu", "Cu", "Cu", "Cu", "Cu", "Cu", "Cu", "Au", "Au", "Au", "Cu", "Cu", "Cu", "Cu", "Cu", "Cu", "Cu", "Cu", "Cu", "Au", "Au", "Au", "Cu", "Cu", "Cu", "Cu", "Cu", "Cu", "Cu", "Cu", "Cu", "Au", "Au", "Au", "Cu", "Cu", "Cu", "Cu", "Cu", "Cu", "Cu", "Cu", "Cu", "Au", "Au", "Au", "Cu", "Cu", "Cu", "Cu", "Cu", "Cu", "Cu", "Cu", "Cu"], "positions_A": [[-3.112, 13.389, 18.329], [-1.223, 15.665, 21.021], [-3.149, 14.021, 20.898], [-1.214, 16.225, 18.474], [0.592, 8.762, 18.33], [2.509, 11.101, 20.975], [0.63, 9.394, 20.899], [2.509, 11.563, 18.374], [0.591, 13.285, 18.157], [2.509, 15.65, 20.964], [0.637, 13.97, 20.776], [2.508, 16.307, 18.403], [4.427, 13.286, 18.157], [6.24, 15.665, 21.021], [4.38, 13.971, 20.776], [6.232, 16.224, 18.474], [0.009, 0.054, 15.83], [2.512, 4.707, 15.786], [-2.522, 4.682, 15.83], [1.29, 7.027, 15.761], [-3.758, 7.022, 15.769], [-1.243, 2.374, 15.821], [-1.269, 7.002, 15.821], [1.246, 2.394, 15.77], [-3.802, 2.399, 15.76], [0.003, 4.626, 15.787], [-5.024, 4.64, 15.722], [5.021, 4.626, 15.787], [0.0, 6.17, 13.635], [2.512, 1.543, 13.635], [-2.512, 1.543, 13.635], [1.256, 3.857, 13.628], [-3.768, 3.857, 13.628], [-1.256, 8.484, 13.628], [-1.256, 3.857, 13.628], [1.256, 8.484, 13.628], [3.768, 3.857, 13.628], [0.0, 1.543, 13.628], [2.512, 6.17, 13.628], [-2.512, 6.17, 13.628], [0.0, 3.085, 11.453], [-5.024, 3.085, 11.453], [5.024, 3.085, 11.453], [1.256, 0.771, 11.468], [3.768, 5.399, 11.468], [-1.256, 5.399, 11.468], [6.28, 5.399, 11.468], [1.256, 5.399, 11.468], [-3.768, 5.399, 11.468], [0.0, 7.713, 11.468], [2.512, 3.085, 11.468], [-2.512, 3.085, 11.468], [7.537, 4.628, 9.324], [2.512, 4.628, 9.324], [-2.512, 4.628, 9.324], [1.256, 6.942, 9.278], [3.768, 2.314, 9.278], [-1.256, 2.314, 9.278], [-1.256, 6.942, 9.278], [1.256, 2.314, 9.278], [-3.768, 2.314, 9.278], [0.0, 4.628, 9.278], [-5.024, 4.628, 9.278], [5.024, 4.628, 9.278], [0.0, 6.17, 7.055], [2.512, 1.543, 7.055], [-2.512, 1.543, 7.055], [1.256, 3.857, 7.154], [-3.768, 3.857, 7.154], [6.28, 3.857, 7.154], [-1.256, 3.857, 7.154], [-6.28, 3.857, 7.154], [3.768, 3.857, 7.154], [0.0, 1.543, 7.154], [2.512, 6.17, 7.154], [-2.512, 6.17, 7.154]]}}, {"contact_thickness": "6 planes", "contact_strains": [0.0166, -0.0441], "area_A2": 69.76, "weight": 0.5, "values": {"electron_barrier_eV": 0.993, "hole_barrier_eV": 0.878, "work_function_of_slab_underside_eV": 5.069, "vacuum_level_change_on_adding_sheet_eV": -0.54, "rigid_work_of_separation_J_per_m2": 1.067, "spacing_between_outer_planes_A": 2.566}, "largest_force_eV_per_A": 0.017, "structure_from_learned_potential": {"cell_A": [[7.537, 4.628, 0.0], [-7.537, 4.628, 0.0], [0.0, 0.0, 30.224]], "symbols": ["Ge", "Ge", "Se", "Se", "Ge", "Ge", "Se", "Se", "Ge", "Ge", "Se", "Se", "Ge", "Ge", "Se", "Se", "Au", "Au", "Au", "Cu", "Cu", "Cu", "Cu", "Cu", "Cu", "Cu", "Cu", "Cu", "Au", "Au", "Au", "Cu", "Cu", "Cu", "Cu", "Cu", "Cu", "Cu", "Cu", "Cu", "Au", "Au", "Au", "Cu", "Cu", "Cu", "Cu", "Cu", "Cu", "Cu", "Cu", "Cu", "Au", "Au", "Au", "Cu", "Cu", "Cu", "Cu", "Cu", "Cu", "Cu", "Cu", "Cu", "Au", "Au", "Au", "Cu", "Cu", "Cu", "Cu", "Cu", "Cu", "Cu", "Cu", "Cu", "Au", "Au", "Au", "Cu", "Cu", "Cu", "Cu", "Cu", "Cu", "Cu", "Cu", "Cu"], "positions_A": [[-3.13, 13.343, 20.502], [-1.237, 15.623, 23.224], [-3.16, 13.989, 23.057], [-1.234, 16.217, 20.703], [0.597, 8.718, 20.508], [2.506, 11.074, 23.152], [0.634, 9.368, 23.061], [2.506, 11.573, 20.543], [0.573, 13.268, 20.343], [2.502, 15.613, 23.133], [0.633, 13.933, 22.908], [2.499, 16.254, 20.591], [4.435, 13.272, 20.342], [6.244, 15.632, 23.224], [4.379, 13.939, 22.91], [6.238, 16.215, 20.7], [0.008, 0.064, 18.051], [2.513, 4.715, 18.004], [-2.519, 4.692, 18.049], [1.286, 7.028, 17.981], [-3.764, 7.015, 17.985], [-1.245, 2.366, 18.032], [-1.272, 6.996, 18.033], [1.247, 2.39, 17.988], [-3.799, 2.4, 17.977], [0.003, 4.632, 18.006], [-5.024, 4.645, 17.945], [5.02, 4.632, 18.009], [0.0, 6.17, 15.828], [2.512, 1.543, 15.828], [-2.512, 1.543, 15.828], [1.256, 3.857, 15.843], [-3.768, 3.857, 15.843], [-1.256, 8.484, 15.843], [-1.256, 3.857, 15.843], [1.256, 8.484, 15.843], [3.768, 3.857, 15.843], [0.0, 1.543, 15.843], [2.512, 6.17, 15.843], [-2.512, 6.17, 15.843], [0.0, 3.085, 13.655], [-5.024, 3.085, 13.655], [5.024, 3.085, 13.655], [1.256, 0.771, 13.652], [3.768, 5.399, 13.652], [-1.256, 5.399, 13.652], [6.28, 5.399, 13.652], [1.256, 5.399, 13.652], [-3.768, 5.399, 13.652], [0.0, 7.713, 13.652], [2.512, 3.085, 13.652], [-2.512, 3.085, 13.652], [7.537, 4.628, 11.461], [2.512, 4.628, 11.461], [-2.512, 4.628, 11.461], [1.256, 6.942, 11.47], [3.768, 2.314, 11.47], [-1.256, 2.314, 11.47], [-1.256, 6.942, 11.47], [1.256, 2.314, 11.47], [-3.768, 2.314, 11.47], [0.0, 4.628, 11.47], [-5.024, 4.628, 11.47], [5.024, 4.628, 11.47], [0.0, 6.17, 9.313], [2.512, 1.543, 9.313], [-2.512, 1.543, 9.313], [1.256, 3.857, 9.26], [-3.768, 3.857, 9.26], [6.28, 3.857, 9.26], [-1.256, 3.857, 9.26], [-6.28, 3.857, 9.26], [3.768, 3.857, 9.26], [0.0, 1.543, 9.26], [2.512, 6.17, 9.26], [-2.512, 6.17, 9.26], [0.0, 3.085, 7.0], [2.512, 7.713, 7.0], [5.024, 3.085, 7.0], [1.256, 0.771, 7.134], [3.768, 5.399, 7.134], [-1.256, 5.399, 7.134], [6.28, 5.399, 7.134], [1.256, 5.399, 7.134], [-3.768, 5.399, 7.134], [0.0, 7.713, 7.134], [2.512, 3.085, 7.134], [-2.512, 3.085, 7.134]]}, "structure_after_dft": {"cell_A": [[7.537, 4.628, 0.0], [-7.537, 4.628, 0.0], [0.0, 0.0, 30.224]], "symbols": ["Ge", "Ge", "Se", "Se", "Ge", "Ge", "Se", "Se", "Ge", "Ge", "Se", "Se", "Ge", "Ge", "Se", "Se", "Au", "Au", "Au", "Cu", "Cu", "Cu", "Cu", "Cu", "Cu", "Cu", "Cu", "Cu", "Au", "Au", "Au", "Cu", "Cu", "Cu", "Cu", "Cu", "Cu", "Cu", "Cu", "Cu", "Au", "Au", "Au", "Cu", "Cu", "Cu", "Cu", "Cu", "Cu", "Cu", "Cu", "Cu", "Au", "Au", "Au", "Cu", "Cu", "Cu", "Cu", "Cu", "Cu", "Cu", "Cu", "Cu", "Au", "Au", "Au", "Cu", "Cu", "Cu", "Cu", "Cu", "Cu", "Cu", "Cu", "Cu", "Au", "Au", "Au", "Cu", "Cu", "Cu", "Cu", "Cu", "Cu", "Cu", "Cu", "Cu"], "positions_A": [[-3.126, 13.38, 20.514], [-1.226, 15.68, 23.217], [-3.154, 14.042, 23.066], [-1.218, 16.233, 20.671], [0.598, 8.753, 20.516], [2.505, 11.126, 23.148], [0.626, 9.415, 23.067], [2.505, 11.586, 20.555], [0.582, 13.304, 20.347], [2.504, 15.655, 23.2], [0.631, 13.979, 22.976], [2.504, 16.299, 20.649], [4.428, 13.305, 20.347], [6.235, 15.681, 23.217], [4.378, 13.98, 22.976], [6.227, 16.232, 20.67], [0.012, 0.045, 18.01], [2.512, 4.7, 17.962], [-2.524, 4.673, 18.01], [1.29, 7.017, 17.939], [-3.757, 7.015, 17.949], [-1.241, 2.367, 18.003], [-1.272, 6.995, 18.003], [1.245, 2.387, 17.95], [-3.802, 2.389, 17.937], [0.004, 4.621, 17.97], [-5.025, 4.628, 17.904], [5.02, 4.621, 17.971], [0.0, 6.17, 15.816], [2.512, 1.543, 15.816], [-2.512, 1.543, 15.816], [1.256, 3.857, 15.81], [-3.768, 3.857, 15.81], [-1.256, 8.484, 15.81], [-1.256, 3.857, 15.81], [1.256, 8.484, 15.81], [3.768, 3.857, 15.81], [0.0, 1.543, 15.81], [2.512, 6.17, 15.81], [-2.512, 6.17, 15.81], [0.0, 3.085, 13.639], [-5.024, 3.085, 13.639], [5.024, 3.085, 13.639], [1.256, 0.771, 13.643], [3.768, 5.399, 13.643], [-1.256, 5.399, 13.643], [6.28, 5.399, 13.643], [1.256, 5.399, 13.643], [-3.768, 5.399, 13.643], [0.0, 7.713, 13.643], [2.512, 3.085, 13.643], [-2.512, 3.085, 13.643], [7.537, 4.628, 11.467], [2.512, 4.628, 11.467], [-2.512, 4.628, 11.467], [1.256, 6.942, 11.471], [3.768, 2.314, 11.471], [-1.256, 2.314, 11.471], [-1.256, 6.942, 11.471], [1.256, 2.314, 11.471], [-3.768, 2.314, 11.471], [0.0, 4.628, 11.471], [-5.024, 4.628, 11.471], [5.024, 4.628, 11.471], [0.0, 6.17, 9.326], [2.512, 1.543, 9.326], [-2.512, 1.543, 9.326], [1.256, 3.857, 9.284], [-3.768, 3.857, 9.284], [6.28, 3.857, 9.284], [-1.256, 3.857, 9.284], [-6.28, 3.857, 9.284], [3.768, 3.857, 9.284], [0.0, 1.543, 9.284], [2.512, 6.17, 9.284], [-2.512, 6.17, 9.284], [0.0, 3.085, 7.065], [2.512, 7.713, 7.065], [5.024, 3.085, 7.065], [1.256, 0.771, 7.158], [3.768, 5.399, 7.158], [-1.256, 5.399, 7.158], [6.28, 5.399, 7.158], [1.256, 5.399, 7.158], [-3.768, 5.399, 7.158], [0.0, 7.713, 7.158], [2.512, 3.085, 7.158], [-2.512, 3.085, 7.158]]}}], "notes_on_the_results": {"notes": ["the sheet is chemically bound, by over 1 J/m², so mixed states may lie in its gap, and the barriers only say where the free sheet's edges would lie"]}, "run_times": ["starting structure from the learned potential PET-MAD, 2 runs (76 to 88 atoms): 77 to 81 s each on 16 vCPUs (AMD EPYC).", "r²SCAN+rVV10 relaxation in our DFT code, 2 runs (76 to 88 atoms): 552 to 622 s each on 16 vCPUs (AMD EPYC).", "r²SCAN+rVV10 single point in our DFT code, 2 runs (76 to 88 atoms): 232 to 252 s each on 60 vCPUs (AMD EPYC, Intel Xeon).", "r²SCAN+rVV10 single points on the whole and its two parts in our DFT code, 2 runs (76 to 88 atoms): 364 to 398 s each on 16 vCPUs (AMD EPYC)."]}